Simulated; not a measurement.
{"material": "amorphous Si₆₉Al₁₇Ca₁₄ oxide", "nominal_atomic_percent": {"Al": 6.13, "Ca": 5.05, "O": 63.96, "Si": 24.86}, "how_its_cells_were_made": "The learned potential PET-MAD-S 1.6 cooled 6 melts of about 99 atoms (starting temperature 3800 to 4500 K) at 84 to 99 K/ps, with its pressure corrected to DFT's, to 45% of their starting temperature, and then to 300 K in a few ps. VASP, in r²SCAN+rVV10 without spin, then relaxed each glass's atoms and volume at 0 K. Springs kept the hot anions from pairing. So fast a quench leaves more disorder than a real glass has, and the composition may really crystallise or unmix.", "cell": "Number 2 of 6. One cell's values scatter about the glass's.", "atoms_in_the_cell": {"Al": 6, "Ca": 5, "O": 64, "Si": 25}, "structure": {"method": "A learned potential's quench, last relaxed in r²SCAN+rVV10 by our DFT code.", "cubic_cell_side_angstrom": 11.207, "positions_angstrom": {"Al": [[6.49, 3.77, 6.11], [2.23, 6.53, 7.78], [10.59, 1.24, 8.29], [5.32, 9.04, 11.1], [3.6, 1.62, 9.97], [7.84, 10.42, 1.21]], "Ca": [[8.31, 6.22, 8.19], [11.0, 2.63, 3.26], [10.13, 9.22, 4.3], [9.08, 1.47, 5.86], [5.29, 4.71, 9.21]], "O": [[7.16, 10.11, 7.7], [4.91, 8.95, 3.38], [11.12, 0.98, 9.87], [7.79, 5.0, 6.14], [5.04, 3.79, 7.09], [0.09, 2.33, 0.94], [7.27, 2.36, 6.88], [3.51, 4.77, 4.11], [5.37, 5.89, 2.69], [7.47, 4.25, 8.73], [5.54, 8.13, 6.87], [6.33, 6.79, 8.99], [0.7, 6.6, 0.78], [0.76, 6.77, 3.66], [4.68, 10.53, 7.17], [8.12, 5.53, 3.61], [4.57, 0.17, 9.77], [7.41, 6.71, 1.33], [10.75, 0.27, 4.65], [8.98, 3.22, 0.01], [0.44, 1.34, 6.87], [2.41, 2.34, 3.9], [10.13, 9.15, 11.14], [9.32, 10.02, 2.18], [6.48, 9.98, 5.2], [2.17, 0.09, 5.1], [3.97, 6.33, 8.14], [9.01, 8.66, 8.72], [4.46, 2.99, 10.67], [2.44, 10.53, 8.51], [8.49, 0.67, 0.59], [4.62, 8.87, 9.28], [0.39, 9.01, 9.0], [4.11, 0.33, 3.31], [0.62, 9.91, 6.53], [10.3, 6.84, 9.88], [5.0, 7.41, 0.45], [9.02, 9.05, 6.12], [1.34, 6.11, 6.3], [9.3, 3.33, 4.66], [9.74, 7.21, 2.44], [2.26, 1.34, 11.0], [2.4, 8.22, 7.46], [4.21, 1.67, 5.68], [7.53, 1.78, 9.56], [1.54, 6.14, 9.35], [4.36, 10.09, 0.98], [4.66, 3.42, 2.18], [0.4, 8.79, 2.18], [10.38, 4.4, 2.03], [11.15, 4.48, 10.62], [0.43, 11.06, 1.02], [6.95, 9.47, 0.11], [3.39, 2.14, 8.32], [5.8, 4.9, 0.32], [7.6, 8.13, 3.57], [6.63, 2.39, 0.81], [6.56, 10.5, 2.63], [9.54, 2.61, 7.99], [9.52, 11.15, 7.72], [10.12, 5.83, 5.3], [0.91, 4.32, 4.44], [2.56, 3.54, 6.29], [5.96, 3.84, 4.45]], "Si": [[8.75, 9.76, 7.51], [0.7, 0.17, 5.79], [3.83, 2.72, 6.92], [4.95, 4.48, 3.4], [0.41, 6.0, 10.46], [4.78, 10.34, 2.46], [2.41, 3.77, 4.71], [7.93, 1.99, 11.13], [10.27, 8.47, 9.7], [5.84, 6.29, 1.18], [8.85, 4.85, 4.9], [5.36, 3.36, 0.73], [0.5, 5.82, 4.99], [8.21, 6.83, 2.71], [6.46, 9.24, 3.78], [0.72, 1.12, 0.02], [10.4, 3.69, 0.62], [4.05, 10.39, 8.66], [10.68, 9.82, 1.29], [7.96, 2.78, 8.34], [1.45, 9.41, 7.85], [5.98, 9.69, 6.71], [3.28, 1.07, 4.49], [0.15, 7.16, 2.2], [5.08, 7.49, 8.3]]}}, "density": {"method": "The volume that VASP's r²SCAN+rVV10 gave after the learned potential's quench.", "known_error": "It was 4% from the measured density (root mean square) in 45 oxide glasses and dense films.", "g_per_cm3": 2.46}, "thermal_conductivity": {"method": "Calculated by the harmonic theory of Allen and Feldman, in r²SCAN+rVV10 without spin, by our plane-wave PAW DFT code. That relaxed the cell's atoms again at its volume, to 0.003 eV/Å, and found its force constants by perturbation theory, at 500 eV and Γ. They were interpolated to 4×4×4 wavevectors, with the long-ranged forces of the Born charges. A mode's diffusivity sums its couplings to the others by the heat flux, and we gave that sum's delta function a Gaussian's standard deviation of 1.4 meV, which is four spacings of the lower half of the modes. The modes have Bose–Einstein statistics, and the structure is frozen at every temperature. Anharmonicity, the long free paths of sound waves, any electrons' heat and a film's interfaces are left out.", "known_error": "It usually reads low, and it failed its check on films. For about 55 bulk oxide glasses at room temperature, it gave a median 0.8 of the measured value, and 0.65 to 1.1 for eight in ten. About a quarter of those were measured as diffusivities, which we multiplied by our own heat capacities. For 19 oxide and nitride films the median was 0.8 too, but that range was 0.5 to 1.6, and it predicted the changes between one laboratory's films no better than assuming none. In–Zn and In–Ga–Zn oxides read 0.45 to 0.75, and no oxide of Hf or Zr could be checked. Other temperatures are nearly unchecked, and the cold values can be much lower still, as Si₃N₄'s was at 100 K.", "at_300_k_w_per_m_k": 0.914, "along_x_y_and_z_at_300_k_w_per_m_k": [0.863, 0.888, 0.991], "by_temperature_w_per_m_k": {"100 K": 0.458, "150 K": 0.637, "200 K": 0.761, "250 K": 0.849, "300 K": 0.914, "400 K": 1.0, "500 K": 1.06, "600 K": 1.1}}, "dielectric_response": {"method": "Perturbation theory in r²SCAN+rVV10 by our DFT code, on a shifted 2×2×2 mesh, with the ions' part from the harmonic modes at Γ. One soft mode can dominate that part in a cell.", "known_error": "These weren't themselves checked against measurements. In 356 oxide cells both constants were a median 2% above those of a method in VASP, whose static constant erred by about 25% against measured oxides. That one was 1.6 to 1.8 times too high for five of nine films with much La or Zr, and only 0.4 to 0.6 of the four highest measured constants, those of Nb₂O₅, SrTa₂O₆, LaLuO₃ and a bismuth borate.", "electronic_dielectric_constant": 2.34, "static_dielectric_constant": 5.23, "mean_born_charges_e": {"Al": 2.71, "Ca": 2.31, "O": -1.66, "Si": 3.13}}, "run_times": ["r²SCAN+rVV10 relaxation, perturbation theory with a field and Allen–Feldman sums in our DFT code (100 atoms): 411 s on 16 vCPUs (AMD EPYC)."]}